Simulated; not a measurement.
{"formula": "PtSb2", "space_group": "Pa-3", "property": "relaxed structure and ground state", "method": {"name": "revPBE", "program": "dft", "in_general": "The crystal is relaxed with density functional theory in a plane-wave PAW code, using revPBE, a GGA functional, with spin. DFT starts from a learned potential's guess (PET-MAD or PET-OMat) where that lies near the starting structure, and from the starting structure too where the guess goes far. A few collinear magnetic orders are tried wherever a moment survives, and the relaxation keeps the starting symmetry unless such an order lowers it. All this is at 0 K, for perfectly ordered crystals, without zero-point energy, spin–orbit coupling, a Hubbard U or long-range dispersion forces."}, "structure": {"cell": {"a": 6.584}, "sites": [["Pt", "4a", 0, 0, 0], ["Sb", "8c", 0.3749, 0.3749, 0.3749]], "relaxed_in": "revPBE", "starting_structure": "a measured one from the Crystallography Open Database", "before_relaxation": {"space_group": "Pa-3", "cell": {"a": 6.442}, "sites": [["Pt", "4a", 0, 0, 0], ["Sb", "8c", 0.3753, 0.3753, 0.3753]]}}, "values": {"volume_Å3_per_atom": 23.79, "density_g_per_cm3": 10.21, "formation_energy_eV_per_atom": -0.453, "band_gap_eV": 0.0, "magnetic_order": "none"}, "measured": ["Measured at an unlisted temperature: a = 6.442 Å (Zeitschrift für anorganische und allgemeine Chemie, 1994; COD 9012348). The relaxed volume is 6.8% larger. In the measured cell, the relaxed fractional coordinates put every atom within 0.01 Å of its measured place."], "notes_on_the_results": {"notes": ["Relaxed PtSb₂: space group Pa-3, 12 atoms in the primitive cell, 23.79 Å³ per atom, 10.21 g/cm³", "Neighbours: Pt has 6 Sb at 2.73 Å [octahedron, angles 85 to 95°]. Sb has 3 Pt at 2.73 Å and 1 Sb at 2.85 Å.", "Formation energy: −0.453 eV per atom, from fcc Pt (space group Fm-3m) and rhombohedral Sb (space group R-3m).", "Magnetism: no moments. No lower state came from starting with parallel spins.", "Band gap (revPBE): none, as the valence and conduction bands overlap, by at least 0.31 eV. The density of states at the Fermi level, averaged over about 0.1 eV, is 0.14 per eV per atom."]}, "run_times": {"this_calculation": ["revPBE single point, 5 runs (12 atoms): from 6 s (108 k-points, light settings) to 21 s (32 k-points, spin-polarised) on 4 vCPUs (Intel Xeon), summing to 70 s.", "revPBE relaxation (12 atoms, 128 k-points, 5 steps): 55 s on 4 vCPUs (Intel Xeon).", "revPBE single point with band energies, 3 runs (12 atoms, 250 k-points): from 13 s (bands at 22 k-points) to 35 s (bands at 58 k-points) on 4 vCPUs (Intel Xeon), summing to 73 s.", "revPBE single point with band energies (12 atoms, 250 k-points, bands at 164 k-points): 16 s on 16 vCPUs (Intel Xeon).", "Together these used 17 vCPU-minutes."]}}